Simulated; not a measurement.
{"title": "A matched pair for the selective deposition of Mo: MoF₆, with pyridine as the inhibitor, on Mo(110) and on Al₂O₃", "precursor": "MoF₆ [molybdenum hexafluoride]", "inhibitor": "pyridine", "co-reactant": "H₂ [hydrogen]", "series": ["Selective deposition: MoF₆ [molybdenum hexafluoride], after each inhibitor, on two surfaces. The first is bare Mo(110), and the second is amorphous Al₂O₃ with 7.2 OH per nm²"], "method": "Plane-wave PAW DFT, on periodic slabs. Learned potentials quenched any glass and proposed the poses and paths, and r²SCAN+rVV10 refined the lowest, so it gives the structures, bond lengths and charges. The other functionals' energies are single points on those structures, with hybrids only where the slab has a gap. A lower pose or path may exist, and only a few sorts of first reaction were searched. On a layer those were up to three sorts at what is left of the surface, and one attack on the inhibitor.", "known_errors": "Such calculations failed our test of whether they predict a measured selectivity. A kinetic rule, which we fixed beforehand, turned their energies into a call of growth on one surface, on the other, or with no selectivity. It was right for 22 of 50 published cases (44%), where always saying “no selectivity” is right for 25. Of the 25 selective cases it got 6 and had 3 backwards, and it called 9 of the other 25 selective. Where all the functionals agreed it was right for 19 of 38. On 24 further cases it got 11, as does that same guess. This tests the slabs, the energies and that rule together, and says nothing of any one energy's accuracy. The simpler comparisons of rates that are given here weren't tested themselves, and neither they nor the methods' agreement should be read as a forecast of whether or where a film grows. Each surface is one small, ideal patch, which is taken to stay as it is. A rate is that of the most reactive site that was found, however scarce, so a face with few such sites can seem as reactive as one with many. Steps, grain boundaries, dirt, later reactions, the precursor's decomposition in the gas and the growth of nuclei are left out, so a ratio of first steps' rates isn't a film's selectivity. This method's transition states missed our check against measurements: r²SCAN+rVV10 put 18 of 19, mostly of small molecules on silicon and metals, lower against the gas than experiments do, and was off by 0.38 eV on average (76% of their mean size, or 3.7 decades in a rate at 250 °C), and rev-vdW-DF2 by 0.30 eV (59%). A second check judged r²SCAN+rVV10's mean errors by pass marks that we fixed beforehand. Its measurements are mostly of small molecules, and its desorptions mostly of weakly bound ones, near 200 K. The 55 free-energy barriers to desorption from metals were 22% off, mostly too high, which passes, but is no better than guessing one value for all (rev-vdW-DF2 was 30% off, mostly too low, and misses). Without Au and Ag r²SCAN+rVV10's error is 32%, which would miss. The 31 on bare oxides and graphite were 18% off, which passes (rev-vdW-DF2 was 29% off, and misses). The 20 prefactors of desorption were 1.5 decades off, mostly too high, which only just passes, but is no better than guessing one value for all. The 16 free-energy barriers to a first reaction on metals were 26% off, mostly too low, which misses (rev-vdW-DF2 was 26% off, mostly too low, and misses). The 14 free-energy barriers to a layer's decomposition on metals were 51% off, mostly too high, which misses, and is no better than guessing one value for all (rev-vdW-DF2 was 50% off, and misses). The worst was four times too high, in a perfect layer that left its fragments no free site, and 3 more layers gave no value. The 10 chances that a precursor reacts at a collision were 4.2 decades off, too high in 8, which misses, and is no better than guessing one value for all (rev-vdW-DF2 was 4.0 decades off, too high in 8, and misses). About half of those references are our estimates from the dose that saturates a face, whereas the calculation is for its best site. The 12 chances that H₂ or CH₄ reacts at a collision with a metal were 1.6 decades off, too high in 12, which passes (rev-vdW-DF2 was 1.0 decades off, too high in 10, and passes). The 43 full layers' densities were 27% off, which misses. On metals the outcome was right for 42 of 43 molecules that react on heating, and 18 of 27 that leave whole, which misses. Another 5 of its slowest cases hadn't ended. No rate was checked for a precursor of Mo, Ru or Hf, on a native oxide, or for any precursor on a layer. The Al₂O₃ slab isn't in its lowest form. The values here count from the slab as it was prepared, unless they say otherwise.", "definitions": "Energies are electronic ones, in eV, with no zero-point term. A binding energy, a top and a reaction energy count from the surface and the molecule apart, and are negative where they lie lower. A reaction's top is its highest saddle, or what stands in for one, and its products may lie higher still. Its barrier is that top above the whole molecule's bound state, as it's given. No barrier was searched between that state and the gas or a path's start, so the desorption barrier is taken as the binding's size. A reaction's values are those of the site where its path was followed, and its product may lie lower at another. A table of the fastest reaction's rates takes each method's own fastest at each temperature. But on a layer each reaction's way in from the gas was followed too, and gives the top where it's the harder step. A layer's loss counts from the intact layer, with any co-reactant apart. It's that of one of the better-held molecules, so a weaker one may go sooner, and the last ones later. A method that has no value for it is given r²SCAN+rVV10's in the fates. Those and the uptakes are a freshly dosed layer's, before any co-reactant. A star marks what is bound to the surface, and ·H a molecule or ligand that has taken up a hydrogen.", "rates": {"about": "Rates are by transition-state theory, from each named method's energies on r²SCAN+rVV10's structures, with a value for each temperature. The spread is the range of the methods' logarithms. rev-vdW-DF2 and optB88-vdW are close kin, so their agreement shows little. Gases are ideal, with their translation, rigid rotation, symmetry number and spin. Calculated vibrations are r²SCAN+rVV10's harmonic ones, of the whole molecule and of the surface's light atoms that it engages. A small imaginary one counts as real, and any under 50 cm⁻¹ is raised to that. Vibrations from the clean face are r²SCAN+rVV10's harmonic ones for the same sort of state without the inhibitor, so they leave out any entropy that crowding takes. Estimated vibrations come from a rule of ours, which turns a gas's rigid motions into soft vibrations and is fitted to calculated ones, so their prefactors are only typical ones. On 919 calculated states, most of them outside that fit, it misses the free energy's thermal part by 12% on average (about 13-fold in a rate at 280 °C), and by far more with bulky ligands, so it's shifted to match a like calculated state where there is one. Every site is taken to cover 0.2 nm², to match the calculated one, to ignore its neighbours and to trap each molecule that strikes it while it's empty. Desorption follows from that by detailed balance. “At once” marks a constant over kT/h, about 10¹³ s⁻¹, where this theory fails and no spread is given. A reaction's rate is how fast an unreacted site is converted for good, if that were its only reaction. A product can fall back until its by-product leaves, or until a further step uses it up, which is assumed to take a second. Only the time that a site spends unreacted is counted, so a rate can exceed that step's. A reaction with no barrier, whose product lies below the bound molecule, is taken straight from the gas, with no wait as that molecule, so its rate is an upper limit. A layer's group that leaves as a molecule counts as lost only once it's in the gas. An H atom that splits off an arriving molecule on a metal is assumed not to return. The rate includes the wait for a molecule, so it can't exceed the collisions, and methods that all reach that limit may still differ on the barrier. Tunnelling, other conformers and a weakly bound molecule's free gliding are left out, so the spread isn't the whole error. These are single steps on an ideal face, and not rates of growth.", "celsius": [250, 400, 550], "pressures_Pa": {"inhibitor": 100, "co-reactant": 100}}, "surfaces": {"Mo(110)": {"is": "bare Mo(110)", "work_function_eV": {"r²SCAN+rVV10": 4.74}}, "Al₂O₃": {"is": "amorphous Al₂O₃ with 7.2 OH per nm²", "note": "This is one patch of 1.1 nm² of one glass, whose sites differ from each other and from other patches'.", "slab's_band_edges_from_the_vacuum_eV": {"r²SCAN+rVV10": {"highest_filled": -6.72, "lowest_empty": -2.14}, "HSE06-D3(BJ)": {"highest_filled": -7.6, "lowest_empty": -1.92}}}}, "precursor_on_the_clean_surfaces": {"Mo(110)": {"cell": "1.12 nm², 64 atoms before the gas, 3×3 k-points and 570 eV", "whole_molecule": {"held_by": "4 bonds between its F and the face's Mo and 2 bonds between its Mo and the face's Mo", "shortest_distances_Å": {"its F to the face's Mo": 2.07, "its Mo to the face's Mo": 3.21}, "its_most_stretched_bond": "Mo–F, by 13%", "bader_charge_of_the_bound_molecule_e": -1.64, "binding_energy_eV": {"r²SCAN+rVV10": -3.39, "rev-vdW-DF2": -2.59, "optB88-vdW": -2.79, "spread": "0.80 eV (24%)"}, "vibrations": "calculated", "desorption": {"log10_prefactor_per_second_at_400_C": 15.7, "log10_rate_constant_per_second": {"r²SCAN+rVV10": [-15.9, -8.8, -4.3], "rev-vdW-DF2": [-8.1, -2.8, 0.6], "optB88-vdW": [-4.3, -0.7]}}}, "fastest_reaction_by_r²SCAN+rVV10_at_400_C": {"equation": "MoF₆ → MoF₄* + F* + F*", "doubts": ["Some of these results are doubtful; see the notes after them."], "sort": "a reaction in which its Mo–F bond parts", "bader_charge_of_the_gas's_atoms_at_its_end_e": -3.02, "reaction_energy_eV": {"r²SCAN+rVV10": -6.16, "rev-vdW-DF2": -5.26, "optB88-vdW": -5.4, "spread": "0.90 eV (15%)"}, "vibrations": "calculated", "notes_on_the_results": {"doubts": ["No barrier was found on the path to its product, so its rate is an upper limit.", "Its reaction energy is that of a lower form of the product, to which no way was calculated."]}}, "other_reactions": [{"equation": "MoF₆ → MoF₄* + F* + F*, in which further bonds part too", "doubts": ["Some of these results are doubtful; see the notes after them."], "r²SCAN+rVV10": {"reaction_energy_eV": -6.08}, "notes_on_the_results": {"doubts": ["Bonds other than its own changed too, and the energies include that.", "Its reaction energy is that of a lower form of the product, to which no way was calculated."]}}]}}, "inhibitor_on_the_clean_surfaces": {"Mo(110)": {"cell": "1.12 nm², 64 atoms before the gas, 3×3 k-points and 510 eV", "whole_molecule": {"held_by": "1 bond between its N and the face's Mo and 9 bonds between its C and the face's Mo", "shortest_distances_Å": {"its N to the face's Mo": 2.08, "its C to the face's Mo": 2.2}, "its_most_stretched_bond": "C–N, by 6%", "bader_charge_of_the_bound_molecule_e": -1.15, "binding_energy_eV": {"r²SCAN+rVV10": -3.17, "rev-vdW-DF2": -2.86, "optB88-vdW": -2.65, "spread": "0.52 eV (16%)"}, "vibrations": "calculated", "desorption": {"log10_prefactor_per_second_at_400_C": 17.9, "log10_rate_constant_per_second": {"r²SCAN+rVV10": [-12.4, -5.6, -1.4], "rev-vdW-DF2": [-9.4, -3.3, 0.6], "optB88-vdW": [-7.4, -1.7, 1.8], "spread": [5.0, 3.9, 3.2]}}}, "fastest_reaction_by_r²SCAN+rVV10_at_400_C": {"equation": "pyridine → C₅H₄N* + H*, by C–H scission", "doubts": ["Some of these results are doubtful; see the notes after them."], "sort": "scission of one of its C–H bonds", "lengths_at_its_top_Å": {"C–H, parting": 1.66}, "bader_charge_of_the_gas's_atoms_at_its_end_e": -1.78, "reaction_energy_eV": {"r²SCAN+rVV10": -3.29, "rev-vdW-DF2": -2.95, "optB88-vdW": -2.74, "spread": "0.55 eV (17%)"}, "vibrations": "calculated", "log10_prefactor_per_second_at_400_C": 13.5, "notes_on_the_results": {"doubts": ["By r²SCAN+rVV10 at 400 °C its H could return within a second, so its rate holds only if that H is carried off."]}}}, "Al₂O₃": {"cell": "1.11 nm², 111 atoms before the gas, 1×1 k-points and 540 eV", "doubts": ["Some of these results are doubtful; see the notes after them."], "whole_molecule": {"held_by": "1 bond between its N and the face's Al", "shortest_distances_Å": {"its N to the face's Al": 2.04}, "bader_charge_of_the_bound_molecule_e": 0.01, "binding_energy_eV": {"r²SCAN+rVV10": -1.47, "rev-vdW-DF2": -1.34, "optB88-vdW": -1.48, "HSE06-D3(BJ)": -1.47, "ωB97M-V": -1.49, "spread": "0.15 eV (10%)"}, "vibrations": "calculated", "desorption": {"log10_prefactor_per_second_at_400_C": 16.8, "log10_rate_constant_per_second": {"r²SCAN+rVV10": [4.3, 7.1, 8.9], "rev-vdW-DF2": [5.6, 8.1, 9.7], "optB88-vdW": [4.2, 7.0, 8.8], "HSE06-D3(BJ)": [4.3, 7.1, 8.9], "ωB97M-V": [4.1, 6.9, 8.7], "spread": [1.5, 1.2, 1.0]}}}, "reactions": "None was found, of the sorts that are searched.", "notes_on_the_results": {"doubts": ["One of the face's protons moved to, or well towards, another atom under the bound molecule. The binding includes that, and no barrier to it was searched for."]}}}, "inhibitor_layers": {"Mo(110)": {"form": "a layer of C₅H₄N from pyridine, held by N–Mo and C–Mo bonds (pyridine → C₅H₄N* + ½ H₂)", "molecules_in_the_cell": 7, "molecules_per_nm2": 4.6, "height_Å": 5.1, "bonds_to_the_face": {"C–Mo": {"for_each_molecule": 2.7, "mean_Å": 2.32}, "N–Mo": {"for_each_molecule": 2.3, "mean_Å": 2.28}}, "share_of_the_face_hidden_from_above": 0.93, "widest_opening_from_above_Å": 1.1, "widest_opening_with_one_missing_Å": 1.5, "energy_of_adding_the_first_eV": {"r²SCAN+rVV10": -2.46, "rev-vdW-DF2": -2.28, "optB88-vdW": -2.1, "spread": "0.36 eV (15%)"}, "loss_by_H₂": {"equation": "C₅H₄N* + H₂ → pyridine + H*", "doubts": ["Some of these results are doubtful; see the notes after them."], "reaction_energy_with_the_by_product_in_the_gas_eV": {"r²SCAN+rVV10": 0.96, "rev-vdW-DF2": 0.82, "optB88-vdW": 0.85, "spread": "0.14 eV (15%)"}, "vibrations": "calculated", "log10_rate_per_molecule_per_second": {"r²SCAN+rVV10": [-5.9, -0.7, 1.7], "rev-vdW-DF2": [-2.7], "optB88-vdW": [-2.4, 1.1, 1.9]}, "notes_on_the_results": {"doubts": ["Its path passes through a minimum at -1.45 eV in r²SCAN+rVV10, and its rate includes the wait there, with another state's vibrations standing in for that minimum's.", "Its saddle is DFT's version of a proposed path's top, and wasn't joined to the reactants and the product, so a higher one may lie on the way.", "The saddle relaxes back to a split H₂, whose energy is known only in r²SCAN+rVV10. The other methods' rates shift that by their median difference in 35 like losses on this face.", "The layer is crowded, in that its weakest molecule gains 1.4 eV less than a lone one in r²SCAN+rVV10. Any one molecule's loss can relieve that, so a fast loss may only thin the layer."]}}}, "Al₂O₃": {"form": "a layer of whole pyridine molecules (pyridine → pyridine*)", "doubts": ["Some of these results are doubtful; see the notes after them."], "molecules_in_the_cell": 1, "molecules_per_nm2": 0.9, "height_Å": 4.3, "bonds_to_the_face": {"N–Al": {"for_each_molecule": 1.0, "mean_Å": 2.04}}, "share_of_the_face_hidden_from_above": 0.2, "widest_opening_from_above_Å": 8.3, "face's_protons_left_in_the_cell": {"O–H": 8}, "energy_of_adding_the_first_eV": {"r²SCAN+rVV10": -1.46, "rev-vdW-DF2": -1.35, "optB88-vdW": -1.49, "HSE06-D3(BJ)": -1.44, "ωB97M-V": -1.48, "spread": "0.14 eV (10%)"}, "notes_on_the_results": {"doubts": ["The layer that we call full hides 20% of the face, not counting the face's own groups, and has an opening 8.3 Å wide. One more molecule can be added, and only our criterion on its energy stops the layer there."]}}}, "precursor_on_a_full_layer": {"Al₂O₃": "It wasn't calculated, since this layer isn't shown to stay at any of these temperatures, by any of the methods."}, "precursor_on_a_layer_with_one_molecule_missing": {"Mo(110)": {"cell": "1.54 nm², with 148 atoms in the slab and its layer, 2×2 k-points and a cutoff of 570 eV", "doubts": ["Some of these results are doubtful; see the notes after them."], "not_searched": ["No further reaction was searched, since in the learned potential the precursor reacts freely with the face itself."], "whole_molecule": {"held_by": "bonding of its F to the face's Mo and bonding of its Mo to the face's Mo", "shortest_distances_Å": {"its F to the face's Mo": 2.06}, "height_of_its_Mo_above_the_undisturbed_layer's_highest_heavy_atom_Å": -1.4, "bader_charge_of_the_bound_molecule_e": -2.11, "binding_energy_eV": {"r²SCAN+rVV10": -3.09, "rev-vdW-DF2": -2.18, "optB88-vdW": -2.53, "spread": "0.91 eV (29%)"}, "vibrations": "estimated", "desorption": {"log10_prefactor_per_second_at_400_C": 16.2, "log10_rate_constant_per_second": {"r²SCAN+rVV10": [-12.5, -6.1, -2.0], "rev-vdW-DF2": [-3.8, 0.7, 3.5], "optB88-vdW": [-7.1, -1.9, 1.4], "spread": [8.7, 6.8, 5.5]}}}, "fastest_reaction_by_r²SCAN+rVV10_at_400_C": {"equation": "MoF₆ → its products* (Mo–F parted)", "doubts": ["Some of these results are doubtful; see the notes after them."], "sort": "a reaction in which its Mo–F bond parts", "lengths_at_its_top_Å": {"Mo–F, parting": 2.86}, "reaction_energy_eV": {"r²SCAN+rVV10": -3.66, "rev-vdW-DF2": -2.96, "optB88-vdW": -3.33, "spread": "0.70 eV (19%)"}, "vibrations": "from the clean face and estimated", "log10_prefactor_per_second_at_400_C": 13.2, "notes_on_the_results": {"doubts": ["Its saddle wasn't followed down to the reactants and the products.", "The search moved inhibitors by up to 2.9 Å across the face, and the energies include that. No barrier to those moves was calculated, so the layer may block more than this shows."]}}, "notes_on_the_results": {"doubts": ["The search moved inhibitors by up to 2.8 Å across the face, and the energies include that. No barrier to those moves was calculated, so the layer may block more than this shows."]}}, "Al₂O₃": "It wasn't calculated, since this layer isn't shown to stay at any of these temperatures, by any of the methods."}, "comparison": {"about": "These are calculated steps on ideal slabs, and no forecast of whether or where a film grows, even where the methods agree. A rule that we built on such steps called 22 of 50 published cases of selective deposition rightly (44%), where always saying “no selectivity” gets 25. What follows comes from the same states as the rates above. The precursor's uptake is how often an empty site gains it for at least a second. Where the bound molecule stays that long, every collision is assumed to count, less any that a calculated saddle before that state turns back. Otherwise it's the collisions times the chance of its likeliest reaction that leaves its central atom there. It has a range where a product can fall back or carry that atom off, or where the whole molecule, if it ignored its neighbours, would fill most sites but leaves within a second, as the further step that uses that state up takes a second or no time. Where r²SCAN+rVV10 has a by-product leave within that second, its calculated exit is the further step, and gives no range. By our own criterion the inhibitor stays where a lone molecule takes the layer's form within 100 s at 100 Pa, and then can't return to the gas within a second. A form that loses an H to a metal, or an acidic one to a bare metallic nitride's N or a metal's adsorbed O (whose hop to the metal is assumed), stays instead unless it's over 0.2 eV uphill in free energy, with that H adsorbed or gone as H₂ at 0.1 Pa, and always where we lack the H's energy. The layer is then taken to be complete, unless heat removes one of its molecules, or takes one over the top of a scission on a metal (other than a β hydrogen's), within a second, which may only thin it, and the precursor then has no rate. Nor has it where a form that wouldn't last crosses such a top, or loses one of two fragments other than H, sooner than it returns to the gas. Otherwise, where no form stays the surface is taken to be clean, though a few molecules may still break there, and where only another form does, whose layer wasn't calculated, the precursor has no rate. A layer is full by our own cut-off on what a further molecule gains, and a missing molecule's site is as it was before the inhibitor came. Further bonds, cross-links and reactions of a molecule's leftover ligands are left out, and only a few sorts of loss were searched. A form that has given off a by-product is assumed not to return, though on a hydroxylated oxide it might, by taking a neighbouring OH's proton.", "the_inhibitor's_fate": {"Mo(110)": {"note": "These leave out its decomposition, which has no calculated rate.", "r²SCAN+rVV10": ["stays unless it decomposes", "stays unless it decomposes", "stays unless it decomposes"], "rev-vdW-DF2": ["stays unless it decomposes", "stays unless it decomposes", "stays unless it decomposes"], "optB88-vdW": ["stays unless it decomposes", "stays unless it decomposes", "stays unless it decomposes"]}, "Al₂O₃": {"r²SCAN+rVV10": ["doesn't stay", "doesn't stay", "doesn't stay"], "rev-vdW-DF2": ["doesn't stay", "doesn't stay", "doesn't stay"], "optB88-vdW": ["doesn't stay", "doesn't stay", "doesn't stay"], "HSE06-D3(BJ)": ["doesn't stay", "doesn't stay", "doesn't stay"], "ωB97M-V": ["doesn't stay", "doesn't stay", "doesn't stay"]}}, "log10_of_the_precursor's_uptake_on_Mo(110)_over_that_on_Al₂O₃": {"without the inhibitor": {"r²SCAN+rVV10": [0.0, 0.0, 0.3], "rev-vdW-DF2": [1.1, 2.0, 2.7], "optB88-vdW": [0.1, 0.7, 1.5], "spread": [1.1, 2.0, 2.4]}}, "at_400_C": {"the inhibitor": "By r²SCAN+rVV10, on Mo(110) the inhibitor stays unless it decomposes, and on Al₂O₃ it doesn't stay. On Mo(110) H₂ removes a better-held molecule of the layer in very roughly 10^1 s (C₅H₄N* + H₂ → pyridine + H*, +1.0 eV), which may only thin it, as it's crowded. What that leaves can differ from the calculated gap. On Mo(110) no rate is given for the layer's loss by heat. The film's own surface is like Mo(110), so in this model further doses of the inhibitor would fare on the film as they do there.", "without the inhibitor": "By r²SCAN+rVV10, on Mo(110) the precursor binds by 3.4 eV and stays, and is assumed to be taken up at every collision, which is an upper limit, as any barrier on its way in is left out. On Al₂O₃ the precursor is taken up by reacting (MoF₆ → MoF₅* + F*, with one of the face's O pulled off it and onto the Mo in the product's settled form, so that the unit has no bond to the face), at very roughly 10^4 s⁻¹. On Al₂O₃ the top is approximate, so the rate is rough. On Al₂O₃ part of that reaction's way has no calculated top, so the rate may be too high. Its calculated uptake is within tenfold on the two by r²SCAN+rVV10 and optB88-vdW, but at least tenfold faster on Mo(110) by rev-vdW-DF2. It's over 1 s⁻¹ on both by all 3 methods."}}}